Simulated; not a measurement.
{"series": "added N (1/3 for each (1×1) cell), on bare bcc (110) faces of the class: metal", "what_changes": "the material, and with it the slab's cell and thickness", "about": "These values are gathered from the members' own records, and the series may have further members that aren't given here. A pair of members is compared in the methods that have both. The methods disagree on it if two put it in opposite orders, each by more than any stated margin, and it's otherwise too close to tell if one is within that margin. Signs are counted likewise. A percentage is null where the mean size is within the margin. Agreement between methods doesn't show that they're right.", "quantities": [{"quantity": "the mean energy of 1/2 N₂(g) → N(surface), in eV", "methods_and_checks": ["r²SCAN+rVV10, on the lowest structures that a search on learned potentials and DFT's relaxations found. A mean or a change counts from the starting surface. RPBE and rev-vdW-DF2 are single points on the r²SCAN+rVV10 structures and lattice, and of those only rev-vdW-DF2 has dispersion. The cell keeps the untreated lattice, so a modified layer can be strained. Energies have no zero-point, thermal or spin–orbit terms, and none is a barrier. Against measurements, r²SCAN+rVV10 overbound atoms on metals by a mean 12% of their bonds (28% for halogens), where RPBE erred by 5%, and its shifts of levels were off by 38%. Both missed our marks."], "members": [{"member": "bare Mo(110), at 4.8 per nm²", "note": "The added atoms lie on the surface, and break none of its back bonds.", "r²SCAN+rVV10": -2.02, "RPBE": -1.42, "rev-vdW-DF2": -1.87}, {"member": "bare Nb(110), at 4.3 per nm²", "note": "Back bonds broken in the cell: 0. Added atoms that lie beneath a neighbour: 1. New bonds among the surface's own atoms: 1 Nb–Nb.", "r²SCAN+rVV10": -3.08, "RPBE": -2.21, "rev-vdW-DF2": -2.78}, {"member": "bare W(110), at 4.7 per nm²", "note": "The added atoms lie on the surface, and break none of its back bonds.", "r²SCAN+rVV10": -2.18, "RPBE": -1.56, "rev-vdW-DF2": -1.98}], "agreement": {"margin": 0.03, "all methods": {"on_each_member's_sign": {"agree": 3, "disagree": 0}, "on_each_pair's_order": {"agree": 3, "disagree": 0}}, "RPBE against r²SCAN+rVV10": {"on_each_member's_sign": {"agree": 3, "disagree": 0}, "on_each_pair's_order": {"agree": 3, "disagree": 0}, "mean_difference": 0.697, "mean_absolute_difference_as_percent_of_the_mean_size": 28.7, "mean_absolute_difference_in_changes_between_members_as_percent_of_their_mean_size": 25.5}, "rev-vdW-DF2 against r²SCAN+rVV10": {"on_each_member's_sign": {"agree": 3, "disagree": 0}, "on_each_pair's_order": {"agree": 3, "disagree": 0}, "mean_difference": 0.217, "mean_absolute_difference_as_percent_of_the_mean_size": 8.9, "mean_absolute_difference_in_changes_between_members_as_percent_of_their_mean_size": 14.2}}}, {"quantity": "the change of the work function, in eV", "methods_and_checks": [{"for": ["bare Mo(110), at 4.8 per nm²", "bare W(110), at 4.7 per nm²"], "about": "r²SCAN+rVV10, on the lowest structures that a search on learned potentials and DFT's relaxations found. A mean or a change counts from the starting surface. RPBE and rev-vdW-DF2 are single points on the r²SCAN+rVV10 structures and lattice, and of those only rev-vdW-DF2 has dispersion. The cell keeps the untreated lattice, so a modified layer can be strained. Energies have no zero-point, thermal or spin–orbit terms, and none is a barrier. Against measurements, r²SCAN+rVV10 overbound atoms on metals by a mean 12% of their bonds (28% for halogens), where RPBE erred by 5%, and its shifts of levels were off by 38%. Both missed our marks."}, {"for": ["bare Nb(110), at 4.3 per nm²"], "about": "r²SCAN+rVV10, on the lowest structures that a search on learned potentials and DFT's relaxations found. A mean or a change counts from the starting surface. RPBE and rev-vdW-DF2 are single points on the r²SCAN+rVV10 structures and lattice, and of those only rev-vdW-DF2 has dispersion. The cell keeps the untreated lattice, so a modified layer can be strained. Energies have no zero-point, thermal or spin–orbit terms, and none is a barrier. Against measurements, r²SCAN+rVV10 overbound atoms on metals by a mean 12% of their bonds (28% for halogens), where RPBE erred by 5%, and its shifts of levels were off by 38%. Both missed our marks. A rebuilt layer's shift of levels depends on the structure that its search ended in, which all the methods share. In 76 such layers a second search moved it by a mean 22% (0.24 eV) in r²SCAN+rVV10, and by up to 2 eV, with a change of sign. It moved 78 plain overlayers' shifts by a mean 4%, and seven of those by 0.05 to 0.5 eV."}], "members": [{"member": "bare Mo(110), at 4.8 per nm²", "r²SCAN+rVV10": 0.26, "RPBE": 0.27, "rev-vdW-DF2": 0.29}, {"member": "bare Nb(110), at 4.3 per nm²", "r²SCAN+rVV10": -0.34, "RPBE": -0.33, "rev-vdW-DF2": -0.27}, {"member": "bare W(110), at 4.7 per nm²", "r²SCAN+rVV10": 0.3, "RPBE": 0.31, "rev-vdW-DF2": 0.35}], "agreement": {"margin": 0.03, "all methods": {"on_each_member's_sign": {"agree": 3, "disagree": 0}, "on_each_pair's_order": {"agree": 3, "disagree": 0}}, "RPBE against r²SCAN+rVV10": {"on_each_member's_sign": {"agree": 3, "disagree": 0}, "on_each_pair's_order": {"agree": 3, "disagree": 0}, "mean_difference": 0.01, "mean_absolute_difference_as_percent_of_the_mean_size": 3.3, "mean_absolute_difference_in_changes_between_members_as_percent_of_their_mean_size": 0.0}, "rev-vdW-DF2 against r²SCAN+rVV10": {"on_each_member's_sign": {"agree": 3, "disagree": 0}, "on_each_pair's_order": {"agree": 3, "disagree": 0}, "mean_difference": 0.05, "mean_absolute_difference_as_percent_of_the_mean_size": 16.7, "mean_absolute_difference_in_changes_between_members_as_percent_of_their_mean_size": 6.3}}}]}